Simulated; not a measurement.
{"formula": "BaSi6ON8", "space_group": "Imm2", "property": "point defect", "of": {"defect": "K on Ba's site"}, "method": {"name": "DD-RSH-CAM supercell at one k-point, with the atoms held where r²SCAN left them after a search in PBEsol, and corrected for its size", "program": "VASP 6.6.1, with our DFT code for the band gap and the permittivities, and pydefect 0.10.1 for the correction", "known_error": "Four deep acceptors' levels were 0.4 to 1.2 eV deeper than measured."}, "notes": ["Charges from +1 to −1 were calculated, in a supercell of 64 atoms whose images lie 9.5 Å apart. There, at one mean-value k-point, away from Γ, VASP relaxed six defect structures with PBEsol, and then, with r²SCAN, the best at each charge that the defect held. A relaxation stops, often at its first step in the second functional, once it is predicted to gain under 4 meV more in the first or 8 meV in the second, and that gain is counted. One that runs out of steps may have up to 50 meV left. The size correction (after Kumagai and Oba) uses a static permittivity of 11.3 to 11.9 by axis.", "Only the nearest neighbours are listed, so longer bonds may be left out.", "In our tests on nine oxides of Zn, Cd or main-group metals, DD-RSH-CAM's gap was always wider than the measured one, by 0.7 eV on average. So this gap may be too wide, and levels may lie nearer one edge or both than is given.", "The remaining notes are on the crystal's structure and ground state.", "The gap in r²SCAN is typically 20 to 30% too narrow, by our tests."], "caution": "Some of these results are doubtful; see the notes after them.", "values": {"host_band_gap_eV": 6.73, "stable_charges": [0, -1], "further_charges_may_be_stable": true, "transition_levels": [{"charges": "0/-1", "above_valence_band_eV": 1.52, "below_conduction_band_eV": 5.21}]}, "structure": {"cell": {"a": 8.12, "b": 9.717, "c": 4.841}, "sites": [["Ba", "2a", 0, 0, 0], ["Si", "4d", 0, 0.339, 0.4615], ["Si", "8e", 0.1959, 0.3406, 0.9653], ["O", "2b", 0, 0.5, 0.379], ["N", "4c", 0.2282, 0, 0.4356], ["N", "4d", 0, 0.3121, 0.8111], ["N", "8e", 0.1747, 0.2776, 0.3037]], "relaxed_in": "r²SCAN", "starting_structure": "a calculated one from the Materials Project"}, "ground_state": {"method": "r²SCAN", "program": "our DFT code", "energy_above_hull_meV_per_atom": 0, "magnetic_order": "none"}, "notes_on_the_results": {"notes": ["VASP then ran DD-RSH-CAM on three of the defect's structures and on the perfect cell, with the atoms held. Those are the states that were stable in r²SCAN or might become so, and the hybrid hasn't tested any other charge. The valence-band top is the perfect cell's highest level, moved by r²SCAN's step from its k-point to the true top, and the gap of 6.7 eV is DD-RSH-CAM's by our DFT code. DD-RSH-CAM's share of exact exchange falls from 100% at short range to 25% at long range, which is the inverse of the crystal's electronic permittivity, and is half way between at 0.3 Å.", "As the Fermi level rises through the gap, the defect's charge goes from 0 to −1. (0/−1) lies 1.52 eV above the valence-band top and 5.21 eV below the conduction-band bottom. No positive state was found to be stable in the gap (but no starting structure put a second hole into the first one's distortion).", "Counting from the valence-band top, the study from r²SCAN's energies, in HSE06's gap of 5.6 eV, has (0/−1) at 1.08 eV. That puts (0/−1) 4.54 eV below HSE06's conduction-band bottom. That study's energy at a charge of 0 isn't plain r²SCAN's, whose self-interaction tends to spread a carrier. The trapped hole's energy is taken from its orbital, as calculated in the same structure without that carrier.", "At a charge of −1, it has 14 N at 2.92 to 3.54 Å, where Ba had 14 N at 2.81 to 3.54 Å. At a charge of 0, with one unpaired electron and 76% of the atoms' spin on one N, it has 12 N at 2.92 to 3.50 Å, where Ba had 12 N at 2.81 to 3.54 Å.", "At a charge of 0, DD-RSH-CAM leaves a force of 0.7 eV/Å, net of any in the perfect cell, on an atom, so that state might gain up to some tenths of an eV by relaxing. With self-interaction taken out, the study in r²SCAN traps a hole 1.08 eV from the valence-band top, at a charge of 0. Methods can differ by half an eV or more on such a carrier, even on one structure."]}, "run_times": {"this_property": ["Our DFT code, r²SCAN DFPT permittivity and Born charges with their ground state (16 atoms, 45 k-points, further k-points of its own for the field's response): 12 s on 16 vCPUs (AMD EPYC).", "Our DFT code, RPA@r²SCAN dielectric matrix at one q-point with its ground state (16 atoms, 3 k-points, 797 empty bands, 150 eV screening cutoff): 20 s on 16 vCPUs (AMD EPYC).", "Our DFT code, DD-RSH-CAM single point (16 atoms, 32 k-points): 41 s on 16 vCPUs (AMD EPYC).", "Our DFT code, DD-RSH-CAM's screened stand-in single point with band energies (16 atoms, 32 k-points, bands at 3 k-points): 68 s on 16 vCPUs (AMD EPYC).", "Our DFT code, r²SCAN single point (16 atoms, 45 k-points): 7 s on 4 vCPUs (AMD EPYC).", "Our DFT code, HSE06 single point with band energies (16 atoms, 32 k-points, bands at 3 k-points): 35 s on 16 vCPUs (AMD EPYC).", "Our DFT code, r²SCAN single point with band energies (16 atoms, 108 k-points, bands at 4 k-points): 18 s on 4 vCPUs (AMD EPYC).", "Our DFT code, r²SCAN DFPT Γ-point phonons, permittivity and Born charges with their ground state (16 atoms, 45 k-points, further k-points of its own for the field's response): 31 s on 16 vCPUs (AMD EPYC).", "pydefect, finite-size charge corrections, 16 runs: 1 to 3 s each on 4 vCPUs, summing to 32 s.", "Its runs, timed or not, include those on the perfect crystal, and the semilocal search for the defect's structures."]}}